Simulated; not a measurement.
{"formula": "InTaO4", "space_group": "I4_1md", "property": "dielectric response", "method": {"name": "r²SCAN perturbation theory, at 0 K", "program": "dft", "known_error": "In our tests against measurements, in r²SCAN, electronic permittivities under 5, in transition metals' compounds, were typically 10% off (4 crystals), and static ones from 20 to 40 were 16% off (20, mostly measured at room temperature)."}, "notes": ["The indices and the reflectance, at normal incidence, hold well below the gap and above the vibrations, and the polarisability is by Clausius and Mossotti's relation. A single permittivity is a mean over directions, and the single index and the reflectance follow from the mean electronic permittivity. The principal indices are listed lowest first, and the birefringence is their spread.", "Tensors have x along a and y in the plane of a and b, and a Born tensor is that of the atom at its site's listed position, with a row for each direction of the field. An element's sites are numbered in the structure's order.", "The listed frequencies are harmonic, at Γ and transverse, with each degenerate set given once. Stability away from Γ wasn't calculated.", "The static permittivity is for a cell that keeps its shape, so it leaves out any part from a piezoelectric strain.", "The values leave out spin–orbit coupling.", "The remaining notes are on the crystal's structure and ground state.", "In a wide-gap oxide of Ti, V, Nb, Ta, Mo or W, the gap in r²SCAN is typically 0 to 15% below the measured edge of absorption, by our tests."], "caution": "Some of these results are doubtful; see the notes after them.", "values": {"static_permittivity": 37.6, "electronic_permittivity": 4.64, "ionic_permittivity": 33.0, "refractive_index": 2.15, "principal_refractive_indices": [2.128, 2.128, 2.207], "birefringence": 0.079, "reflectance_below_the_gap": 0.134, "electronic_polarisability_Å3_per_formula_unit": 9.67, "static_permittivity_tensor": [[46.6, 0, 0], [0, 46.6, 0], [0, 0, 19.6]], "electronic_permittivity_tensor": [[4.53, 0, 0], [0, 4.53, 0], [0, 0, 4.87]], "born_charges_e": [{"site": "In", "mean": 3.7, "tensor": [[4.02, 0, 0], [0, 2.73, 0], [0, 0, 4.35]]}, {"site": "Ta", "mean": 6.94, "tensor": [[7.3, 0, 0], [0, 6.75, 0], [0, 0, 6.77]]}, {"site": "O1", "mean": -2.39, "tensor": [[-1.33, 0, 0], [0, -3.14, 1.05], [0, 0.83, -2.69]]}, {"site": "O2", "mean": -2.93, "tensor": [[-1.34, 0, 0], [0, -4.59, -0.87], [0, -0.7, -2.87]]}], "infrared_active_frequencies_cm-1": [77, 152, 185, 207, 250, 267, 331, 395, 434, 446, 480, 589, 653, 782], "permittivity_that_each_adds": [2.97, 13.1, 9.83, 0.02, 0.65, 0.0, 4.17, 0.0, 0.01, 1.64, 0.02, 0.0, 0.44, 0.09], "other_optical_frequencies_cm-1": [117, 128, 241, 251, 269, 403, 443, 496, 646, 835], "highest_polar_longitudinal_frequency_cm-1": 827}, "measured": ["Measured on TaInO4 (P2/c): highest zone-centre phonon 829 cm⁻¹ (powder, Raman scattering)."], "structure": {"cell": {"a": 6.779, "c": 6.429}, "sites": [["In", "4a", 0, 0, 0], ["Ta", "4a", 0, 0, 0.4913], ["O", "8b", 0, 0.1941, 0.2743], ["O", "8b", 0, 0.1989, 0.7317]], "relaxed_in": "r²SCAN", "starting_structure": "a calculated one from the Alexandria database"}, "ground_state": {"method": "r²SCAN", "program": "dft", "energy_above_hull_meV_per_atom": 64, "magnetic_order": "none"}, "notes_on_the_results": {"notes": ["The k-mesh may be coarse for the vibrations. It wasn't refined further, since a small error in their forces would change the static permittivity by under 4%.", "Of the 33.0 that the ions add to the mean permittivity, 13.1 comes from the vibration at 152 cm⁻¹ (kinetic energy 55% Ta, 31% O and 14% In), 9.83 from that at 185 cm⁻¹ (59% O, 31% In and 10% Ta) and 4.17 from that at 331 cm⁻¹ (78% O and 22% Ta). The lowest vibration that adds 0.1 or more is at 77 cm⁻¹ (54% In, 35% Ta and 11% O), and adds 2.97. The polar vibrations' mean frequency, weighted by what each adds and taken over inverse squares, is 153 cm⁻¹.", "The lowest optical vibration's kinetic energy is 54% In, 35% Ta and 11% O, and the highest one's 100% O.", "The remaining notes are on the crystal's structure and ground state.", "The crystal lies 64 meV per atom above another structure of this formula, a measured one (COD 4329321) in space group P2/c."]}, "run_times": {"this_property": ["r²SCAN DFPT Γ-point phonons, permittivity and Born charges with their ground state (12 atoms, 4×4×4 k-mesh, further k-points of its own for the field's response): 28 s on 16 vCPUs (Intel Xeon)."]}}